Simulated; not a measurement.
{"formula": "MgNi5P", "space_group": "P4/mmm", "property": "magnetic ground state among collinear orders", "method": {"name": "r²SCAN", "program": "dft", "known_error": "On metals of V to Ni other than oxides and halides in our tests, it told rightly whether a magnet has a net moment or is an antiferromagnet in 82 of 96, made strong magnets' net moments 14% too large on average, and gave moments to 13 of 22 that have no magnetic order. Its competing phases and elements may have used any of our builds. Put on one zero, their energies agreed within 0.13 meV per atom in nine of ten, but about one magnetic run in fifty ended in another state."}, "notes": ["The moments are spins alone, and a site's is that within a sphere whose radius is about 0.4 of its atom's shortest bond.", "A label such as Ni1 counts that element's sites, in the structure's order."], "caution": "Some of these results are doubtful; see the notes after them.", "structure": {"cell": {"a": 3.583, "c": 6.349}, "sites": [["Mg", "1a", 0, 0, 0], ["Ni", "1c", 0.5, 0.5, 0], ["Ni", "4i", 0, 0.5, 0.2963], ["P", "1d", 0.5, 0.5, 0.5]], "relaxed_in": "r²SCAN", "starting_structure": "a calculated one from the Alexandria database"}, "values": {"magnetic_order": "ferromagnetic", "kind_of_order_is_decided_in_this_method": false, "net_moment_μB_per_formula_unit": 0.22, "magnetisation_T": 0.031, "site_moments_μB": {"Ni1": 0.06, "Ni2": 0.05}, "spin_polarisation_at_fermi_level_percent": -40, "list_of_orders": [{"order": "parallel spins", "energy_meV_per_magnetic_atom": -0.5}, {"order": "no moments", "energy_meV_per_magnetic_atom": 0}]}, "ground_state": {"method": "r²SCAN", "program": "dft", "energy_above_hull_meV_per_atom": 64}, "notes_on_the_results": {"notes": ["By their coarse meshes of k-points, the list's energies can be several meV off.", "The polarisation is averaged over about 0.1 eV, and is negative since it favours the minority spin.", "The magnetic order is undecided, since no order with opposed spins was tried. The values are for parallel spins. DFT often gives a metal weak moments that the real one lacks, so this one's may not be real.", "This is the lowest state found from two collinear starts. The list's distances and energies, per Ni, are from rougher runs with fewer k-points, on the structure relaxed from parallel spins. With the full k-points, and relaxed only where that promised a gain, the best other state lies 0.3 meV per Ni higher."]}}